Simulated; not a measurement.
{"formula": "SiS2", "space_group": "P2_1/c", "property": "point defect", "of": {"defect": "P on Si's site"}, "method": {"name": "HSE06 supercell at one k-point, with the atoms held where r²SCAN+rVV10 left them after a search in PBEsol, and corrected for its size", "program": "VASP 6.6.1, with our DFT code for the band gap and the permittivities, and pydefect 0.10.1 for the correction", "known_error": "Twenty donors' levels were 0.13 eV from measured ones on average, but the eight deeper than 0.1 eV were 0.3 off and the worst 1.2."}, "notes": ["Charges from +1 to −1 were calculated, in a supercell of 48 atoms whose images lie 10.8 Å apart. There, at one mean-value k-point, away from Γ, VASP relaxed nine defect structures with PBEsol, and then, with r²SCAN+rVV10, the best at each charge that the defect held. A relaxation stops, often at its first step in the second functional, once it is predicted to gain under 4 meV more in the first or 8 meV in the second, and that gain is counted. One that runs out of steps may have up to 50 meV left. The size correction (after Kumagai and Oba) uses a static permittivity of 4.1 to 6.7 by axis.", "Only the nearest neighbours are listed, so longer bonds may be left out.", "The remaining notes are on the crystal's structure and ground state.", "The gap in r²SCAN+rVV10 is typically 20 to 30% too narrow, by our tests."], "caution": "Some of these results are doubtful; see the notes after them.", "values": {"host_band_gap_eV": 4.08, "stable_charges": [1, 0, -1], "transition_levels": [{"charges": "+1/0", "above_valence_band_eV": 2.56, "below_conduction_band_eV": 1.52}, {"charges": "0/-1", "above_valence_band_eV": 2.64, "below_conduction_band_eV": 1.44}]}, "structure": {"cell": {"a": 6.192, "b": 7.814, "c": 5.843, "beta": 103.78}, "sites": [["Si", "4e", 0.1223, 0.1352, 0.1171], ["S", "4e", 0.2286, 0.6065, 0.5115], ["S", "4e", 0.2521, 0.1412, 0.4903]], "relaxed_in": "r²SCAN+rVV10", "starting_structure": "a calculated one from the Materials Project"}, "ground_state": {"method": "r²SCAN+rVV10", "program": "our DFT code", "energy_above_hull_meV_per_atom": 0, "magnetic_order": "none"}, "notes_on_the_results": {"notes": ["VASP then ran HSE06 on three of the defect's structures and on the perfect cell, with the atoms held. Those are the states that were stable in r²SCAN or might become so, and the hybrid hasn't tested any other charge. The valence-band top is the perfect cell's highest level, moved by r²SCAN's step from its k-point to the true top, and the gap of 4.1 eV is HSE06's by our DFT code.", "As the Fermi level rises through the gap, the defect's charge goes from +1 to 0, then −1. (+1/0) lies 2.56 eV above the valence-band top and 1.52 eV below the conduction-band bottom. (0/−1) lies 2.64 eV above the valence-band top and 1.44 eV below the conduction-band bottom.", "Counting from the valence-band top, the study from r²SCAN+rVV10's energies, in the same gap, has (+1/0) at 2.42 eV; (0/−1) at 2.60 eV.", "At a charge of +1, it has 4 S at 2.06 Å, where Si had 4 S at 2.14 Å. At a charge of 0, with one unpaired electron and 86% of the atoms' spin on two S and one P, it has 4 S at 2.10 to 2.30 Å, where Si had 4 S at 2.14 Å, and lies 0.3 Å off the site. At a charge of −1, it has 3 S at 2.14 to 2.28 Å, where Si had 4 S at 2.14 Å (of which 1 S is now 2.64 Å away), and lies 0.5 Å off the site.", "The charge 0 is stable by only 0.04 eV, which is within this method's error, so it may not be stable at all. HSE06 often makes so wide a gap too narrow, by a few tenths of an eV or, in the widest, by over 2 eV, so levels may lie further from one edge or both than is given, and one just inside the true gap may be missed."]}, "run_times": {"this_property": ["Our DFT code, r²SCAN single point, 2 runs (12 atoms): 7 s (36 k-points) and 8 s (150 k-points) on 4 vCPUs.", "Our DFT code, r²SCAN single point with band energies, 3 runs (12 atoms): from 8 s (36 k-points, bands at 20 k-points) to 20 s (36 k-points, bands at 109 k-points) on 4 vCPUs (Intel Xeon), summing to 38 s.", "Our DFT code, HSE06 single point with band energies (12 atoms, 20 k-points, bands at 5 k-points): 48 s on 16 vCPUs (AMD EPYC).", "Our DFT code, r²SCAN DFPT Γ-point phonons, permittivity and Born charges with their ground state (12 atoms, 36 k-points, further k-points of its own for the field's response): 50 s on 4 vCPUs (Intel Xeon 6975P-C).", "pydefect, finite-size charge corrections, 10 runs: 2 to 3 s each on 4 vCPUs (AMD EPYC), summing to 23 s.", "Its runs, timed or not, include those on the perfect crystal, and the semilocal search for the defect's structures."]}}